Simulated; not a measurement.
{"formula": "SbAs3Se6", "space_group": "P2_1/m", "property": "point defect", "of": {"defect": "Sn on Sb's site"}, "method": {"name": "DD-RSH-CAM supercell at one k-point, with the atoms held where r²SCAN+rVV10 left them after a search in PBEsol, and corrected for its size", "program": "VASP 6.6.1, with our DFT code for the band gap and the permittivities, and pydefect 0.10.1 for the correction", "known_error": "Seventeen donors' levels were 0.19 eV from measured ones on average, but the six deeper than 0.1 eV were 0.4 off and the worst 1.7."}, "notes": ["Charges from +1 to −1 were calculated, in a supercell of 60 atoms whose images lie 11.4 Å apart. There, at one mean-value k-point, away from Γ, VASP relaxed seven defect structures with PBEsol, and then, with r²SCAN+rVV10, the best at each charge that the defect held. A relaxation stops, often at its first step in the second functional, once it is predicted to gain under 4 meV more in the first or 8 meV in the second, and that gain is counted. One that runs out of steps may have up to 50 meV left. The size correction (after Kumagai and Oba) uses a static permittivity of 16 to 118 by axis.", "Only the nearest neighbours are listed, so longer bonds may be left out.", "The remaining notes are on the crystal's structure and ground state.", "Without spin–orbit coupling, a narrow gap in r²SCAN+rVV10 of a compound of Sb, Te, Hg or Tl can be too wide as well as too narrow."], "caution": "Some of these results are doubtful; see the notes after them.", "values": {"host_band_gap_eV": 0.88, "stable_charges": [1, -1], "further_charges_may_be_stable": true, "transition_levels": [{"charges": "+1/-1", "above_valence_band_eV": 0.04, "below_conduction_band_eV": 0.84}]}, "structure": {"cell": {"a": 11.642, "b": 3.809, "c": 12.126, "beta": 107.32}, "sites": [["Sb", "2e", 0.1679, 0.25, 0.4781], ["As", "2e", 0.3645, 0.25, 0.947], ["As", "2e", 0.5882, 0.25, 0.6299], ["As", "2e", 0.9143, 0.25, 0.1488], ["Se", "2e", 0.14, 0.25, 0.9928], ["Se", "2e", 0.2532, 0.25, 0.2959], ["Se", "2e", 0.5602, 0.25, 0.8944], ["Se", "2e", 0.6041, 0.25, 0.437], ["Se", "2e", 0.7385, 0.25, 0.2149], ["Se", "2e", 0.984, 0.25, 0.6312]], "relaxed_in": "r²SCAN+rVV10", "starting_structure": "a calculated one from the Alexandria database"}, "ground_state": {"method": "r²SCAN+rVV10", "program": "our DFT code", "energy_above_hull_meV_per_atom": 27, "magnetic_order": "none"}, "notes_on_the_results": {"notes": ["VASP then ran DD-RSH-CAM on three of the defect's structures and on the perfect cell, with the atoms held. Those are the states that were stable in r²SCAN or might become so, and the hybrid hasn't tested any other charge. The valence-band top is the perfect cell's highest level, moved by r²SCAN's step from its k-point to the true top, and the gap of 0.9 eV is DD-RSH-CAM's by our DFT code. These values leave out spin–orbit coupling, which narrows the ground state's gap by 0.02 eV. DD-RSH-CAM's share of exact exchange falls from 100% at short range to 6% at long range, which is the inverse of the crystal's electronic permittivity, and is half way between at 0.4 Å.", "As the Fermi level rises through the gap, the defect's charge goes from +1 to −1. (+1/−1) lies 0.04 eV above the valence-band top and 0.84 eV below the conduction-band bottom. It takes more than one electron at once, but there the charge 0 lies 0.04 eV higher by a hydrogen-like estimate, so near that a negative U isn't shown.", "Counting from the valence-band top, the study from r²SCAN+rVV10's energies, in HSE06's gap of 0.9 eV, has (0/−1) shallow, under 0.01 eV from the valence-band top by a hydrogen-like model.", "At a charge of −1, it has 6 Se at 2.80 to 3.24 Å, where Sb had 6 Se at 2.67 to 3.22 Å. At a charge of +1, it has 7 Se at 2.85 to 3.36 Å, where Sb had 6 Se at 2.67 to 3.22 Å, and lies 0.7 Å off the site, and one Se atom has moved 0.8 Å off its site.", "A charge of 0 came out stable in r²SCAN, and here its energy is only an estimate, so the level that skips it may be false.", "The level (+1/−1) lies so near the valence-band top that the charge +1 may not be stable."]}, "run_times": {"this_property": ["Our DFT code, r²SCAN DFPT permittivity and Born charges with their ground state (20 atoms, 72 k-points, further k-points of its own for the field's response): 14 s on one H100 GPU.", "Our DFT code, RPA@r²SCAN dielectric matrix at one q-point with its ground state (20 atoms, 2 k-points, 2,141 empty bands, 100 eV screening cutoff): 77 s on 16 vCPUs (AMD EPYC).", "Our DFT code, DD-RSH-CAM single point (20 atoms, 36 k-points): 30 min on 32 vCPUs (AMD EPYC).", "Our DFT code, DD-RSH-CAM's screened stand-in single point with band energies (20 atoms, 36 k-points, bands at 5 k-points): 2.0 h on 32 vCPUs (AMD EPYC).", "Our DFT code, r²SCAN single point (20 atoms, 18 k-points): 13 s on 4 vCPUs (AMD EPYC).", "Our DFT code, r²SCAN single point (20 atoms, 72 k-points): 13 s on 16 vCPUs (AMD EPYC).", "Our DFT code, r²SCAN single point with band energies, 3 runs (20 atoms, 48 k-points): from 11 s (bands at 24 k-points) to 31 s (bands at 92 k-points) on 16 vCPUs (AMD EPYC), summing to 55 s.", "Our DFT code, r²SCAN single point with band energies (20 atoms, 42 k-points, bands at 4 k-points): 30 s on 4 vCPUs (AMD EPYC).", "Our DFT code, HSE06 single point with band energies (20 atoms, 36 k-points, bands at 5 k-points): 81 min on 32 vCPUs (AMD EPYC).", "Our DFT code, r²SCAN DFPT Γ-point phonons, permittivity and Born charges with their ground state (20 atoms, 72 k-points, further k-points of its own for the field's response): 9.3 min on 16 vCPUs (AMD EPYC).", "Our DFT code, r²SCAN DFPT Γ-point phonons with their ground state (20 atoms, 320 k-points): 11 min on 16 vCPUs (AMD EPYC).", "pydefect, finite-size charge corrections, 8 runs: 2 to 4 s each on 4 vCPUs, summing to 20 s.", "Its runs, timed or not, include those on the perfect crystal, and the semilocal search for the defect's structures."]}}